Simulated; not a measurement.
{"formula": "KZn2(BO3)Cl2", "space_group": "R32", "property": "infrared spectrum", "method": {"name": "r²SCAN, from the harmonic vibrations at Γ and the Born charges", "program": "dft", "known_error": "In our tests of r²SCAN on 200 measured infrared and Raman lines of 41 crystals, half of the frequencies were within 1.6% and nine in ten within 7%, soft ones worst, but no intensity was compared with a measurement."}, "notes": ["By symmetry, the optical modes are 3A1, seen in Raman spectra alone; 5A2, seen in infrared spectra alone; and 8E, seen in both Raman and infrared spectra.", "Only a few kinds of bond are examined in naming a mode's motion, so it may also stretch others.", "The lines are at their harmonic, transverse frequencies. Stability away from Γ wasn't calculated. Intensities are areas, averaged over directions and for a mole of the formula as it's written. A relative one has the largest as 100, and is null where symmetry forbids the line. Brackets give the direction of the field that is absorbed. Only the main shares of the kinetic energy are given.", "The remaining notes are on the crystal's structure and ground state.", "The gap in r²SCAN is typically 20 to 30% too narrow, by our tests."], "values": {"infrared_active_lines": 13, "strongest_line_cm-1": 1269, "its_intensity_km_per_mol": 2759, "total_intensity_km_per_mol": 4146, "highest_polar_longitudinal_frequency_cm-1": 1330, "lines": [{"frequency_cm-1": 43, "symmetry": "E (⊥ c)", "relative_intensity": 0, "raman_active": true, "kinetic_energy": "Cl 34%, K 27%, Zn 21%"}, {"frequency_cm-1": 91, "symmetry": "A2 (∥ c)", "relative_intensity": 2, "raman_active": false, "kinetic_energy": "K 82%"}, {"frequency_cm-1": 93, "symmetry": "E (⊥ c)", "relative_intensity": 0, "raman_active": true, "kinetic_energy": "Cl 91%"}, {"frequency_cm-1": 128, "symmetry": "E (⊥ c)", "relative_intensity": 4, "raman_active": true, "kinetic_energy": "K 56%, Cl 38%"}, {"frequency_cm-1": 141, "symmetry": "A1", "relative_intensity": null, "raman_active": true, "kinetic_energy": "Zn 65%, Cl 35%"}, {"frequency_cm-1": 160, "symmetry": "E (⊥ c)", "relative_intensity": 4, "raman_active": true, "kinetic_energy": "O 55%, Zn 31%"}, {"frequency_cm-1": 195, "symmetry": "A2 (∥ c)", "relative_intensity": 2, "raman_active": false, "kinetic_energy": "O 58%, Zn 26%"}, {"frequency_cm-1": 218, "symmetry": "E (⊥ c)", "relative_intensity": 1, "raman_active": true, "kinetic_energy": "Zn 75%, O 24%"}, {"frequency_cm-1": 280, "symmetry": "A2 (∥ c)", "relative_intensity": 5, "raman_active": false, "kinetic_energy": "Cl 73%, Zn 24%"}, {"frequency_cm-1": 314, "symmetry": "A1", "relative_intensity": null, "raman_active": true, "kinetic_energy": "Cl 65%, Zn 35%"}, {"frequency_cm-1": 394, "symmetry": "E (⊥ c)", "relative_intensity": 21, "raman_active": true, "kinetic_energy": "O 63%, Zn 24%", "motion": "shifts BO₃ groups"}, {"frequency_cm-1": 499, "symmetry": "A2 (∥ c)", "relative_intensity": 2, "raman_active": false, "kinetic_energy": "O 81%", "motion": "turns BO₃ groups"}, {"frequency_cm-1": 695, "symmetry": "E (⊥ c)", "relative_intensity": 4, "raman_active": true, "kinetic_energy": "O 91%", "motion": "bends BO₃ groups"}, {"frequency_cm-1": 716, "symmetry": "A2 (∥ c)", "relative_intensity": 4, "raman_active": false, "kinetic_energy": "B 69%, O 30%", "motion": "bends BO₃ groups"}, {"frequency_cm-1": 974, "symmetry": "A1", "relative_intensity": null, "raman_active": true, "kinetic_energy": "O 100%", "motion": "stretches B–O symmetrically"}, {"frequency_cm-1": 1269, "symmetry": "E (⊥ c)", "relative_intensity": 100, "raman_active": true, "kinetic_energy": "B 74%, O 26%", "motion": "stretches B–O antisymmetrically"}]}, "structure": {"cell": {"a": 4.948, "c": 26.383}, "sites": [["K", "3a", 0, 0, 0], ["Zn", "6c", 0, 0, 0.1944], ["B", "3b", 0, 0, 0.5], ["O", "9e", 0.2774, 0, 0.5], ["Cl", "6c", 0, 0, 0.2798]], "relaxed_in": "r²SCAN", "starting_structure": "a calculated one from the Materials Project"}, "ground_state": {"method": "r²SCAN", "program": "dft", "energy_above_hull_meV_per_atom": 0, "magnetic_order": "none"}, "notes_on_the_results": {"notes": ["The Born charges, as means over directions and each element's atoms, are 1.16 for K, 1.99 for Zn, 2.07 for B, −1.74 for O and −0.99 for Cl. A line's dipole needn't follow from the mean Born charges, since their principal values run from 0.39 to 2.91 for B, from −2.65 to −0.81 for O and from −1.34 to −0.81 for Cl."]}, "run_times": {"this_property": ["r²SCAN DFPT Γ-point phonons, permittivity and Born charges with their ground state (9 atoms, 50 k-points, further k-points of its own for the field's response): 16 s on 16 vCPUs (AMD EPYC)."]}}